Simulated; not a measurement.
{"material": "amorphous Nb₀.₇Si₀.₃O₂.₃₅ on 4H-SiC", "family": "amorphous insulators on GaN and silicon carbide", "design": {"channel": "4H-SiC", "host": "Nb", "guest": "Si", "share": 0.3, "nitrogen": 0}, "what": "one periodic stack of amorphous Nb₀.₇Si₀.₃O₂.₃₅ and 4H-SiC(0001), with two interfaces", "formula": "Nb20C120H24O80Si129", "method": "Quenched from the melt with the learned potential PET-MAD, and partly relaxed in r²SCAN with the channel's inner planes held. The barriers use this stack's line-up, HSE06 edges for the channel, and dielectric-dependent PBE0 edges for the vibrating glass. The channel is two mirrored halves, whose backs are capped with hydrogen and face each other across a gap.", "check_against_measurements": {"summary": "Barriers for holes were compared with 18 photoemission values from three groups, mostly of simple oxides on GaN. A change of insulator within one group's values was 0.63 eV off, against 1.03 eV for predicting no change, but among the metal oxides alone it was hardly better than predicting no change. Barriers for electrons failed the same check (1.6 eV off, no better than no change), and oxynitrides, the interface's own dipole and the other properties are unchecked.", "properties": {"barrier for holes": {"bar": "missed, with an error in a change of 0.63 eV, where 0.5 was allowed and predicting no change gives 1.03", "least_change_taken_as_resolved": "0.65 eV"}}, "failed": {"barrier for electrons": "an error in a change of 1.63 eV, against a bar of 0.50 and 1.60 for predicting no change"}}, "known_limit": "Against 12 measured cases on GaN and SiC, ten of this method's conduction edges were within about 0.8 eV, as often high as low. MgO's was about 3 eV too low, and that of an oxide of Al and Ti 1.5 eV too high. So a change in the barrier for electrons between insulators was no better than predicting none.", "caveats": ["By our own rule, a cell is partly crystallised if its cations' strongest Bragg peak is over half a perfect crystal's. Glassy ones have 0.15 to 0.4 of it, and some lie between.", "The hybrid's gaps of these glasses can miss those of real films by about 2 eV either way. Silica's is 9.9 eV against a measured 8.9 (Afanas'ev and Stesmans, 2000), and MgO's barriers on GaN are 2.3 eV for holes and 0.1 for electrons, against a measured 1.2 and 2.8 (Supardan and colleagues, 2019)."], "quench_ps": 13.8, "partly_crystallised": false, "strongest_bragg_peak_of_the_cations": 0.315, "barriers_ev": {"electrons": 0.033, "holes": 2.544}, "r2scan_gap_at_one_k_point_ev": 1.789, "largest_force_left_ev_angstrom": 0.095, "structure_from_learned_potential": {"lattice_angstrom": [[9.228, 5.328, 0.0], [-9.228, 5.328, 0.0], [0.0, 0.0, 48.389]], "sites_fractional": [["Si", 0.9998, 0.5022, 0.5649], ["Si", 0.1647, 0.8348, 0.5655], ["Si", 0.0062, 0.0087, 0.5669], ["Si", 0.1693, 0.3338, 0.565], ["Si", 0.3248, 0.6624, 0.5687], ["Si", 0.3366, 0.1725, 0.5658], ["Si", 0.5003, 0.5006, 0.5658], ["Si", 0.6699, 0.8409, 0.5683], ["Si", 0.4943, 0.9995, 0.5666], ["Si", 0.6647, 0.335, 0.5659], ["Si", 0.8354, 0.6698, 0.5668], ["Si", 0.832, 0.1658, 0.5669], ["C", 0.1665, 0.6685, 0.5526], ["C", 0.3307, 0.0019, 0.5534], ["C", 0.1702, 0.1694, 0.5522], ["C", 0.3343, 0.5033, 0.5536], ["C", 0.4971, 0.8314, 0.5554], ["C", 0.5013, 0.336, 0.5517], ["C", 0.6684, 0.6717, 0.5552], ["C", 0.8351, 0.0026, 0.5536], ["C", 0.6652, 0.1666, 0.5542], ["C", 0.8319, 0.5014, 0.5531], ["C", 0.9991, 0.8371, 0.5535], ["C", 0.9989, 0.3336, 0.5539], ["Si", 0.1672, 0.6671, 0.5141], ["Si", 0.3326, 0.0003, 0.5143], ["Si", 0.1674, 0.1668, 0.5139], ["Si", 0.3336, 0.501, 0.5145], ["Si", 0.4992, 0.8324, 0.5153], ["Si", 0.5, 0.3336, 0.5137], ["Si", 0.6673, 0.6681, 0.515], ["Si", 0.8335, 0.0002, 0.5146], ["Si", 0.6664, 0.1665, 0.5147], ["Si", 0.8328, 0.5004, 0.5142], ["Si", 0.9997, 0.8341, 0.5145], ["Si", 0.9994, 0.333, 0.5144], ["C", 0.1667, 0.5, 0.5014], ["C", 0.3333, 0.8333, 0.5014], ["C", 0.1667, 1.0, 0.5014], ["C", 0.3333, 0.3333, 0.5014], ["C", 0.5, 0.6667, 0.5014], ["C", 0.5, 0.1667, 0.5014], ["C", 0.6667, 0.5, 0.5014], ["C", 0.8333, 0.8333, 0.5014], ["C", 0.6667, 1.0, 0.5014], ["C", 0.8333, 0.3333, 0.5014], ["C", 0.0, 0.6667, 0.5014], ["C", 0.0, 0.1667, 0.5014], ["Si", 0.1667, 0.5, 0.4623], ["Si", 0.3333, 0.8333, 0.4623], ["Si", 0.1667, 1.0, 0.4623], ["Si", 0.3333, 0.3333, 0.4623], ["Si", 0.5, 0.6667, 0.4623], ["Si", 0.5, 0.1667, 0.4623], ["Si", 0.6667, 0.5, 0.4623], ["Si", 0.8333, 0.8333, 0.4623], ["Si", 0.6667, 1.0, 0.4623], ["Si", 0.8333, 0.3333, 0.4623], ["Si", 0.0, 0.6667, 0.4623], ["Si", 0.0, 0.1667, 0.4623], ["C", 0.1667, 0.6667, 0.4492], ["C", 0.3333, 0.0, 0.4492], ["C", 0.1667, 0.1667, 0.4492], ["C", 0.3333, 0.5, 0.4492], ["C", 0.5, 0.8333, 0.4492], ["C", 0.5, 0.3333, 0.4492], ["C", 0.6667, 0.6667, 0.4492], ["C", 0.8333, 0.0, 0.4492], ["C", 0.6667, 0.1667, 0.4492], ["C", 0.8333, 0.5, 0.4492], ["C", 0.0, 0.8333, 0.4492], ["C", 0.0, 0.3333, 0.4492], ["Si", 0.1667, 0.6667, 0.4102], ["Si", 0.3333, 0.0, 0.4102], ["Si", 0.1667, 0.1667, 0.4102], ["Si", 0.3333, 0.5, 0.4102], ["Si", 0.5, 0.8333, 0.4102], ["Si", 0.5, 0.3333, 0.4102], ["Si", 0.6667, 0.6667, 0.4102], ["Si", 0.8333, 0.0, 0.4102], ["Si", 0.6667, 0.1667, 0.4102], ["Si", 0.8333, 0.5, 0.4102], ["Si", 0.0, 0.8333, 0.4102], ["Si", 0.0, 0.3333, 0.4102], ["C", 1.0, 0.5, 0.3973], ["C", 0.1667, 0.8333, 0.3973], ["C", 0.0, 0.0, 0.3973], ["C", 0.1667, 0.3333, 0.3973], ["C", 0.3333, 0.6667, 0.3973], ["C", 0.3333, 0.1667, 0.3973], ["C", 0.5, 0.5, 0.3973], ["C", 0.6667, 0.8333, 0.3973], ["C", 0.5, 1.0, 0.3973], ["C", 0.6667, 0.3333, 0.3973], ["C", 0.8333, 0.6667, 0.3973], ["C", 0.8333, 0.1667, 0.3973], ["Si", 1.0, 0.5, 0.3582], ["Si", 0.1667, 0.8333, 0.3582], ["Si", 0.0, 0.0, 0.3582], ["Si", 0.1667, 0.3333, 0.3582], ["Si", 0.3333, 0.6667, 0.3582], ["Si", 0.3333, 0.1667, 0.3582], ["Si", 0.5, 0.5, 0.3582], ["Si", 0.6667, 0.8333, 0.3582], ["Si", 0.5, 1.0, 0.3582], ["Si", 0.6667, 0.3333, 0.3582], ["Si", 0.8333, 0.6667, 0.3582], ["Si", 0.8333, 0.1667, 0.3582], ["C", 0.1667, 0.6667, 0.3452], ["C", 0.3333, 0.0, 0.3452], ["C", 0.1667, 0.1667, 0.3452], ["C", 0.3333, 0.5, 0.3452], ["C", 0.5, 0.8333, 0.3452], ["C", 0.5, 0.3333, 0.3452], ["C", 0.6667, 0.6667, 0.3452], ["C", 0.8333, 0.0, 0.3452], ["C", 0.6667, 0.1667, 0.3452], ["C", 0.8333, 0.5, 0.3452], ["C", 0.0, 0.8333, 0.3452], ["C", 0.0, 0.3333, 0.3452], ["H", 0.1667, 0.6667, 0.3231], ["H", 0.3333, 0.0, 0.3231], ["H", 0.1667, 0.1667, 0.3231], ["H", 0.3333, 0.5, 0.3231], ["H", 0.5, 0.8333, 0.3231], ["H", 0.5, 0.3333, 0.3231], ["H", 0.6667, 0.6667, 0.3231], ["H", 0.8333, 0.0, 0.3231], ["H", 0.6667, 0.1667, 0.3231], ["H", 0.8333, 0.5, 0.3231], ["H", 0.0, 0.8333, 0.3231], ["H", 0.0, 0.3333, 0.3231], ["Si", 0.0057, 0.5016, 0.9982], ["Si", 0.1612, 0.8375, 0.9974], ["Si", 0.9982, 0.0012, 0.0006], ["Si", 0.1675, 0.3368, 0.0016], ["Si", 0.3364, 0.6702, 0.9998], ["Si", 0.3346, 0.1755, 0.9988], ["Si", 0.5018, 0.5065, 0.0046], ["Si", 0.6666, 0.8348, 0.0013], ["Si", 0.5086, 0.0071, 0.9972], ["Si", 0.6621, 0.3412, 0.9991], ["Si", 0.8357, 0.6719, 0.0011], ["Si", 0.8349, 0.1717, 0.0012], ["C", 0.1685, 0.6726, 0.0111], ["C", 0.3351, 0.0042, 0.0093], ["C", 0.1665, 0.1682, 0.0127], ["C", 0.3329, 0.5045, 0.0146], ["C", 0.5005, 0.8381, 0.0127], ["C", 0.4981, 0.3361, 0.0144], ["C", 0.6705, 0.6717, 0.0149], ["C", 0.8328, 0.0028, 0.0133], ["C", 0.667, 0.1743, 0.0123], ["C", 0.836, 0.5023, 0.0113], ["C", 0.0015, 0.8372, 0.0142], ["C", 0.0012, 0.337, 0.0137], ["Si", 0.1668, 0.6681, 0.0511], ["Si", 0.3336, 0.0005, 0.0505], ["Si", 0.1668, 0.1666, 0.0519], ["Si", 0.3328, 0.5009, 0.0529], ["Si", 0.4998, 0.8345, 0.0518], ["Si", 0.4995, 0.3328, 0.0527], ["Si", 0.668, 0.6681, 0.0531], ["Si", 0.8333, 0.0003, 0.0522], ["Si", 0.6662, 0.1681, 0.0515], ["Si", 0.8341, 0.4998, 0.0513], ["Si", 0.0007, 0.8339, 0.0523], ["Si", 0.0, 0.3343, 0.0523], ["C", 0.1667, 0.5, 0.0649], ["C", 0.3333, 0.8333, 0.0649], ["C", 0.1667, 1.0, 0.0649], ["C", 0.3333, 0.3333, 0.0649], ["C", 0.5, 0.6667, 0.0649], ["C", 0.5, 0.1667, 0.0649], ["C", 0.6667, 0.5, 0.0649], ["C", 0.8333, 0.8333, 0.0649], ["C", 0.6667, 1.0, 0.0649], ["C", 0.8333, 0.3333, 0.0649], ["C", 0.0, 0.6667, 0.0649], ["C", 0.0, 0.1667, 0.0649], ["Si", 0.1667, 0.5, 0.1041], ["Si", 0.3333, 0.8333, 0.1041], ["Si", 0.1667, 1.0, 0.1041], ["Si", 0.3333, 0.3333, 0.1041], ["Si", 0.5, 0.6667, 0.1041], ["Si", 0.5, 0.1667, 0.1041], ["Si", 0.6667, 0.5, 0.1041], ["Si", 0.8333, 0.8333, 0.1041], ["Si", 0.6667, 1.0, 0.1041], ["Si", 0.8333, 0.3333, 0.1041], ["Si", 0.0, 0.6667, 0.1041], ["Si", 0.0, 0.1667, 0.1041], ["C", 0.1667, 0.6667, 0.1171], ["C", 0.3333, 0.0, 0.1171], ["C", 0.1667, 0.1667, 0.1171], ["C", 0.3333, 0.5, 0.1171], ["C", 0.5, 0.8333, 0.1171], ["C", 0.5, 0.3333, 0.1171], ["C", 0.6667, 0.6667, 0.1171], ["C", 0.8333, 0.0, 0.1171], ["C", 0.6667, 0.1667, 0.1171], ["C", 0.8333, 0.5, 0.1171], ["C", 0.0, 0.8333, 0.1171], ["C", 0.0, 0.3333, 0.1171], ["Si", 0.1667, 0.6667, 0.1561], ["Si", 0.3333, 0.0, 0.1561], ["Si", 0.1667, 0.1667, 0.1561], ["Si", 0.3333, 0.5, 0.1561], ["Si", 0.5, 0.8333, 0.1561], ["Si", 0.5, 0.3333, 0.1561], ["Si", 0.6667, 0.6667, 0.1561], ["Si", 0.8333, 0.0, 0.1561], ["Si", 0.6667, 0.1667, 0.1561], ["Si", 0.8333, 0.5, 0.1561], ["Si", 0.0, 0.8333, 0.1561], ["Si", 0.0, 0.3333, 0.1561], ["C", 1.0, 0.5, 0.169], ["C", 0.1667, 0.8333, 0.169], ["C", 0.0, 0.0, 0.169], ["C", 0.1667, 0.3333, 0.169], ["C", 0.3333, 0.6667, 0.169], ["C", 0.3333, 0.1667, 0.169], ["C", 0.5, 0.5, 0.169], ["C", 0.6667, 0.8333, 0.169], ["C", 0.5, 1.0, 0.169], ["C", 0.6667, 0.3333, 0.169], ["C", 0.8333, 0.6667, 0.169], ["C", 0.8333, 0.1667, 0.169], ["Si", 1.0, 0.5, 0.2081], ["Si", 0.1667, 0.8333, 0.2081], ["Si", 0.0, 0.0, 0.2081], ["Si", 0.1667, 0.3333, 0.2081], ["Si", 0.3333, 0.6667, 0.2081], ["Si", 0.3333, 0.1667, 0.2081], ["Si", 0.5, 0.5, 0.2081], ["Si", 0.6667, 0.8333, 0.2081], ["Si", 0.5, 1.0, 0.2081], ["Si", 0.6667, 0.3333, 0.2081], ["Si", 0.8333, 0.6667, 0.2081], ["Si", 0.8333, 0.1667, 0.2081], ["C", 0.1667, 0.6667, 0.2212], ["C", 0.3333, 0.0, 0.2212], ["C", 0.1667, 0.1667, 0.2212], ["C", 0.3333, 0.5, 0.2212], ["C", 0.5, 0.8333, 0.2212], ["C", 0.5, 0.3333, 0.2212], ["C", 0.6667, 0.6667, 0.2212], ["C", 0.8333, 0.0, 0.2212], ["C", 0.6667, 0.1667, 0.2212], ["C", 0.8333, 0.5, 0.2212], ["C", 0.0, 0.8333, 0.2212], ["C", 0.0, 0.3333, 0.2212], ["H", 0.1667, 0.6667, 0.2433], ["H", 0.3333, 0.0, 0.2433], ["H", 0.1667, 0.1667, 0.2433], ["H", 0.3333, 0.5, 0.2433], ["H", 0.5, 0.8333, 0.2433], ["H", 0.5, 0.3333, 0.2433], ["H", 0.6667, 0.6667, 0.2433], ["H", 0.8333, 0.0, 0.2433], ["H", 0.6667, 0.1667, 0.2433], ["H", 0.8333, 0.5, 0.2433], ["H", 0.0, 0.8333, 0.2433], ["H", 0.0, 0.3333, 0.2433], ["O", 0.3473, 0.6584, 0.9657], ["O", 0.8219, 0.7948, 0.8172], ["Si", 0.0034, 0.669, 0.6118], ["O", 0.5556, 0.0404, 0.9064], ["O", 0.5694, 0.5441, 0.6882], ["O", 0.142, 0.5546, 0.6819], ["O", 0.3476, 0.2119, 0.9648], ["O", 0.8752, 0.0734, 0.8195], ["O", 0.8221, 0.9438, 0.7716], ["O", 0.0987, 0.5246, 0.8662], ["O", 0.2231, 0.6387, 0.9149], ["Nb", 0.0697, 0.4373, 0.7783], ["O", 0.968, 0.5276, 0.7756], ["O", 0.1324, 0.4537, 0.74], ["Si", 0.1545, 0.4363, 0.8478], ["O", 0.8897, 0.047, 0.6427], ["O", 0.1454, 0.8157, 0.5994], ["O", 0.6001, 0.8034, 0.9127], ["O", 0.8592, 0.6699, 0.601], ["Nb", 0.2197, 0.8748, 0.8409], ["O", 0.9893, 0.9814, 0.967], ["O", 0.0443, 0.6484, 0.6425], ["Nb", 0.2095, 0.6113, 0.7162], ["O", 0.09, 0.7565, 0.8138], ["O", 0.0844, 0.4181, 0.8174], ["O", 0.347, 0.5301, 0.648], ["Nb", 0.0697, 0.1966, 0.6282], ["O", 0.9545, 0.5564, 0.9055], ["O", 0.1483, 0.7851, 0.8761], ["Nb", 0.516, 0.6772, 0.9415], ["O", 0.6422, 0.7329, 0.8639], ["Nb", 0.577, 0.0911, 0.8699], ["Si", 0.4426, 0.4216, 0.7805], ["Nb", 0.3802, 0.6684, 0.8103], ["O", 0.9193, 0.7399, 0.7672], ["O", 0.3287, 0.5461, 0.8423], ["O", 0.1255, 0.8373, 0.9636], ["Nb", 0.7453, 0.751, 0.8967], ["O", 0.9232, 0.8269, 0.9207], ["Si", 0.754, 0.0107, 0.6227], ["O", 0.6373, 0.6023, 0.9271], ["Si", 0.1134, 0.6323, 0.891], ["O", 0.3738, 0.2572, 0.7927], ["O", 0.6316, 0.3581, 0.9659], ["Si", 0.9291, 0.0931, 0.7875], ["O", 0.4509, 0.4101, 0.7471], ["O", 0.7691, 0.2986, 0.9258], ["O", 0.062, 0.3684, 0.6404], ["Nb", 0.7096, 0.1124, 0.9363], ["O", 0.9995, 0.5218, 0.5986], ["O", 0.2037, 0.0354, 0.8261], ["O", 0.8349, 0.1688, 0.9679], ["O", 0.8857, 0.9505, 0.8729], ["Nb", 0.0168, 0.1511, 0.8931], ["Nb", 0.1817, 0.5731, 0.6384], ["O", 0.308, 0.407, 0.7016], ["O", 0.1704, 0.3458, 0.9683], ["Nb", 0.1055, 0.7577, 0.7728], ["O", 0.5768, 0.7825, 0.8077], ["O", 0.1486, 0.1299, 0.9084], ["O", 0.8287, 0.1529, 0.6011], ["O", 0.8329, 0.0724, 0.9156], ["O", 0.2432, 0.6715, 0.783], ["O", 0.2109, 0.2226, 0.653], ["Nb", 0.7505, 0.7387, 0.778], ["O", 0.0562, 0.3324, 0.9148], ["O", 0.6456, 0.696, 0.7442], ["O", 0.6421, 0.988, 0.8514], ["Nb", 0.164, 0.4692, 0.9399], ["O", 0.398, 0.0644, 0.6572], ["O", 0.5045, 0.4826, 0.5992], ["O", 0.4735, 0.9955, 0.5996], ["O", 0.3388, 0.4929, 0.7871], ["Nb", 0.4392, 0.953, 0.6386], ["O", 0.6504, 0.817, 0.9677], ["O", 0.4008, 0.0487, 0.8576], ["O", 0.0333, 0.4969, 0.9648], ["Nb", 0.3816, 0.4061, 0.6663], ["O", 0.5434, 0.0202, 0.9639], ["Nb", 0.4849, 0.3722, 0.9433], ["O", 0.0271, 0.038, 0.5999], ["O", 0.6847, 0.8673, 0.6023], ["O", 0.7532, 0.5878, 0.8824], ["O", 0.8463, 0.6905, 0.9677], ["O", 0.9333, 0.236, 0.7746], ["Si", 0.2255, 0.0999, 0.7948], ["O", 0.2886, 0.6395, 0.6021], ["O", 0.6057, 0.541, 0.7906], ["O", 0.173, 0.3261, 0.5981], ["Si", 0.5054, 0.3403, 0.6123], ["O", 0.6375, 0.0068, 0.6441], ["O", 0.3473, 0.8108, 0.8302], ["Si", 0.9755, 0.8356, 0.9523], ["O", 0.0954, 0.1274, 0.786], ["O", 0.5068, 0.3568, 0.6449], ["Nb", 0.7577, 0.4252, 0.8969], ["O", 0.2165, 0.9664, 0.7755], ["O", 0.5553, 0.3356, 0.9108], ["Nb", 0.7597, 0.8932, 0.8392], ["O", 0.361, 0.1963, 0.5995], ["O", 0.5117, 0.5215, 0.9712], ["O", 0.3287, 0.7655, 0.6523], ["O", 0.1079, 0.2822, 0.8621], ["O", 0.362, 0.4741, 0.9295], ["O", 0.6469, 0.3365, 0.5998], ["Nb", 0.4908, 0.5581, 0.7207], ["O", 0.1531, 0.7341, 0.7348], ["O", 0.4099, 0.6867, 0.7183], ["O", 0.724, 0.2986, 0.8679]]}, "structure_after_r2scan": {"lattice_angstrom": [[9.228, 5.328, 0.0], [-9.228, 5.328, 0.0], [0.0, 0.0, 48.389]], "sites_fractional": [["Si", 0.9997, 0.5005, 0.5646], ["Si", 0.1647, 0.8329, 0.5654], ["Si", 0.0059, 0.0064, 0.5665], ["Si", 0.169, 0.3316, 0.5649], ["Si", 0.3253, 0.6604, 0.5682], ["Si", 0.3361, 0.1705, 0.5653], ["Si", 0.5007, 0.4992, 0.5656], ["Si", 0.6696, 0.8394, 0.568], ["Si", 0.4943, 0.9977, 0.5664], ["Si", 0.6651, 0.3333, 0.5654], ["Si", 0.8359, 0.6679, 0.5669], ["Si", 0.832, 0.1645, 0.5665], ["C", 0.1666, 0.6671, 0.5525], ["C", 0.3307, 0.0001, 0.5533], ["C", 0.1698, 0.1676, 0.552], ["C", 0.3344, 0.5012, 0.5536], ["C", 0.4973, 0.8302, 0.5552], ["C", 0.5015, 0.3347, 0.5515], ["C", 0.6687, 0.6704, 0.5554], ["C", 0.8351, 0.0011, 0.5534], ["C", 0.6653, 0.1651, 0.5541], ["C", 0.8321, 0.4999, 0.553], ["C", 0.9993, 0.8355, 0.5535], ["C", 0.9992, 0.3324, 0.5539], ["Si", 0.1673, 0.667, 0.5141], ["Si", 0.3324, 0.9999, 0.5143], ["Si", 0.1674, 0.1665, 0.5138], ["Si", 0.3337, 0.5005, 0.5145], ["Si", 0.4991, 0.832, 0.5152], ["Si", 0.5, 0.3334, 0.5136], ["Si", 0.6675, 0.6679, 0.515], ["Si", 0.8336, 0.9999, 0.5146], ["Si", 0.6663, 0.1661, 0.5146], ["Si", 0.8328, 0.5001, 0.5142], ["Si", 0.9996, 0.8339, 0.5145], ["Si", 0.9994, 0.3327, 0.5144], ["C", 0.1667, 0.5, 0.5014], ["C", 0.3333, 0.8333, 0.5014], ["C", 0.1667, 1.0, 0.5014], ["C", 0.3333, 0.3333, 0.5014], ["C", 0.5, 0.6667, 0.5014], ["C", 0.5, 0.1667, 0.5014], ["C", 0.6667, 0.5, 0.5014], ["C", 0.8333, 0.8333, 0.5014], ["C", 0.6667, 1.0, 0.5014], ["C", 0.8333, 0.3333, 0.5014], ["C", 0.0, 0.6667, 0.5014], ["C", 0.0, 0.1667, 0.5014], ["Si", 0.1667, 0.5, 0.4623], ["Si", 0.3333, 0.8333, 0.4623], ["Si", 0.1667, 1.0, 0.4623], ["Si", 0.3333, 0.3333, 0.4623], ["Si", 0.5, 0.6667, 0.4623], ["Si", 0.5, 0.1667, 0.4623], ["Si", 0.6667, 0.5, 0.4623], ["Si", 0.8333, 0.8333, 0.4623], ["Si", 0.6667, 1.0, 0.4623], ["Si", 0.8333, 0.3333, 0.4623], ["Si", 0.0, 0.6667, 0.4623], ["Si", 0.0, 0.1667, 0.4623], ["C", 0.1667, 0.6667, 0.4492], ["C", 0.3333, 0.0, 0.4492], ["C", 0.1667, 0.1667, 0.4492], ["C", 0.3333, 0.5, 0.4492], ["C", 0.5, 0.8333, 0.4492], ["C", 0.5, 0.3333, 0.4492], ["C", 0.6667, 0.6667, 0.4492], ["C", 0.8333, 0.0, 0.4492], ["C", 0.6667, 0.1667, 0.4492], ["C", 0.8333, 0.5, 0.4492], ["C", 0.0, 0.8333, 0.4492], ["C", 0.0, 0.3333, 0.4492], ["Si", 0.1667, 0.6667, 0.4102], ["Si", 0.3333, 0.0, 0.4102], ["Si", 0.1667, 0.1667, 0.4102], ["Si", 0.3333, 0.5, 0.4102], ["Si", 0.5, 0.8333, 0.4102], ["Si", 0.5, 0.3333, 0.4102], ["Si", 0.6667, 0.6667, 0.4102], ["Si", 0.8333, 0.0, 0.4102], ["Si", 0.6667, 0.1667, 0.4102], ["Si", 0.8333, 0.5, 0.4102], ["Si", 0.0, 0.8333, 0.4102], ["Si", 0.0, 0.3333, 0.4102], ["C", 1.0, 0.5, 0.3973], ["C", 0.1667, 0.8333, 0.3973], ["C", 0.0, 0.0, 0.3973], ["C", 0.1667, 0.3333, 0.3973], ["C", 0.3333, 0.6667, 0.3973], ["C", 0.3333, 0.1667, 0.3973], ["C", 0.5, 0.5, 0.3973], ["C", 0.6667, 0.8333, 0.3973], ["C", 0.5, 1.0, 0.3973], ["C", 0.6667, 0.3333, 0.3973], ["C", 0.8333, 0.6667, 0.3973], ["C", 0.8333, 0.1667, 0.3973], ["Si", 1.0, 0.5, 0.3582], ["Si", 0.1667, 0.8333, 0.3582], ["Si", 0.0, 0.0, 0.3582], ["Si", 0.1667, 0.3333, 0.3582], ["Si", 0.3333, 0.6667, 0.3582], ["Si", 0.3333, 0.1667, 0.3582], ["Si", 0.5, 0.5, 0.3582], ["Si", 0.6667, 0.8333, 0.3582], ["Si", 0.5, 1.0, 0.3582], ["Si", 0.6667, 0.3333, 0.3582], ["Si", 0.8333, 0.6667, 0.3582], ["Si", 0.8333, 0.1667, 0.3582], ["C", 0.1667, 0.6667, 0.3452], ["C", 0.3333, 0.0, 0.3452], ["C", 0.1667, 0.1667, 0.3452], ["C", 0.3333, 0.5, 0.3452], ["C", 0.5, 0.8333, 0.3452], ["C", 0.5, 0.3333, 0.3452], ["C", 0.6667, 0.6667, 0.3452], ["C", 0.8333, 0.0, 0.3452], ["C", 0.6667, 0.1667, 0.3452], ["C", 0.8333, 0.5, 0.3452], ["C", 0.0, 0.8333, 0.3452], ["C", 0.0, 0.3333, 0.3452], ["H", 0.1667, 0.6667, 0.3231], ["H", 0.3333, 0.0, 0.3231], ["H", 0.1667, 0.1667, 0.3231], ["H", 0.3333, 0.5, 0.3231], ["H", 0.5, 0.8333, 0.3231], ["H", 0.5, 0.3333, 0.3231], ["H", 0.6667, 0.6667, 0.3231], ["H", 0.8333, 0.0, 0.3231], ["H", 0.6667, 0.1667, 0.3231], ["H", 0.8333, 0.5, 0.3231], ["H", 0.0, 0.8333, 0.3231], ["H", 0.0, 0.3333, 0.3231], ["Si", 0.0037, 0.496, 0.9982], ["Si", 0.1605, 0.8324, 0.9978], ["Si", 0.9969, 0.996, 0.0004], ["Si", 0.1665, 0.3312, 0.0021], ["Si", 0.3343, 0.6643, 0.9996], ["Si", 0.3331, 0.1701, 0.9992], ["Si", 0.5006, 0.5015, 0.0045], ["Si", 0.6643, 0.8295, 0.0007], ["Si", 0.5059, 0.0014, 0.9977], ["Si", 0.6619, 0.3366, 0.9993], ["Si", 0.8343, 0.6671, 0.0015], ["Si", 0.8338, 0.1661, 0.0012], ["C", 0.1671, 0.6676, 0.0109], ["C", 0.3339, 0.9997, 0.0096], ["C", 0.165, 0.1631, 0.0129], ["C", 0.3319, 0.4999, 0.0145], ["C", 0.4987, 0.8329, 0.0125], ["C", 0.4975, 0.3321, 0.0144], ["C", 0.669, 0.6677, 0.0147], ["C", 0.8313, 0.9975, 0.0131], ["C", 0.6663, 0.1698, 0.0122], ["C", 0.8351, 0.4982, 0.0114], ["C", 0.0005, 0.8331, 0.0143], ["C", 0.9999, 0.3322, 0.0137], ["Si", 0.1666, 0.6671, 0.0511], ["Si", 0.3333, 0.9996, 0.0507], ["Si", 0.1664, 0.1655, 0.052], ["Si", 0.3327, 0.5003, 0.0528], ["Si", 0.4994, 0.8333, 0.0517], ["Si", 0.4993, 0.3322, 0.0527], ["Si", 0.6677, 0.6677, 0.0529], ["Si", 0.8328, 0.999, 0.0521], ["Si", 0.6662, 0.1674, 0.0516], ["Si", 0.834, 0.4991, 0.0514], ["Si", 0.0005, 0.8334, 0.0524], ["Si", 0.9997, 0.3334, 0.0522], ["C", 0.1667, 0.5, 0.0649], ["C", 0.3333, 0.8333, 0.0649], ["C", 0.1667, 1.0, 0.0649], ["C", 0.3333, 0.3333, 0.0649], ["C", 0.5, 0.6667, 0.0649], ["C", 0.5, 0.1667, 0.0649], ["C", 0.6667, 0.5, 0.0649], ["C", 0.8333, 0.8333, 0.0649], ["C", 0.6667, 1.0, 0.0649], ["C", 0.8333, 0.3333, 0.0649], ["C", 0.0, 0.6667, 0.0649], ["C", 0.0, 0.1667, 0.0649], ["Si", 0.1667, 0.5, 0.1041], ["Si", 0.3333, 0.8333, 0.1041], ["Si", 0.1667, 1.0, 0.1041], ["Si", 0.3333, 0.3333, 0.1041], ["Si", 0.5, 0.6667, 0.1041], ["Si", 0.5, 0.1667, 0.1041], ["Si", 0.6667, 0.5, 0.1041], ["Si", 0.8333, 0.8333, 0.1041], ["Si", 0.6667, 1.0, 0.1041], ["Si", 0.8333, 0.3333, 0.1041], ["Si", 0.0, 0.6667, 0.1041], ["Si", 0.0, 0.1667, 0.1041], ["C", 0.1667, 0.6667, 0.1171], ["C", 0.3333, 0.0, 0.1171], ["C", 0.1667, 0.1667, 0.1171], ["C", 0.3333, 0.5, 0.1171], ["C", 0.5, 0.8333, 0.1171], ["C", 0.5, 0.3333, 0.1171], ["C", 0.6667, 0.6667, 0.1171], ["C", 0.8333, 0.0, 0.1171], ["C", 0.6667, 0.1667, 0.1171], ["C", 0.8333, 0.5, 0.1171], ["C", 0.0, 0.8333, 0.1171], ["C", 0.0, 0.3333, 0.1171], ["Si", 0.1667, 0.6667, 0.1561], ["Si", 0.3333, 0.0, 0.1561], ["Si", 0.1667, 0.1667, 0.1561], ["Si", 0.3333, 0.5, 0.1561], ["Si", 0.5, 0.8333, 0.1561], ["Si", 0.5, 0.3333, 0.1561], ["Si", 0.6667, 0.6667, 0.1561], ["Si", 0.8333, 0.0, 0.1561], ["Si", 0.6667, 0.1667, 0.1561], ["Si", 0.8333, 0.5, 0.1561], ["Si", 0.0, 0.8333, 0.1561], ["Si", 0.0, 0.3333, 0.1561], ["C", 1.0, 0.5, 0.169], ["C", 0.1667, 0.8333, 0.169], ["C", 0.0, 0.0, 0.169], ["C", 0.1667, 0.3333, 0.169], ["C", 0.3333, 0.6667, 0.169], ["C", 0.3333, 0.1667, 0.169], ["C", 0.5, 0.5, 0.169], ["C", 0.6667, 0.8333, 0.169], ["C", 0.5, 1.0, 0.169], ["C", 0.6667, 0.3333, 0.169], ["C", 0.8333, 0.6667, 0.169], ["C", 0.8333, 0.1667, 0.169], ["Si", 1.0, 0.5, 0.2081], ["Si", 0.1667, 0.8333, 0.2081], ["Si", 0.0, 0.0, 0.2081], ["Si", 0.1667, 0.3333, 0.2081], ["Si", 0.3333, 0.6667, 0.2081], ["Si", 0.3333, 0.1667, 0.2081], ["Si", 0.5, 0.5, 0.2081], ["Si", 0.6667, 0.8333, 0.2081], ["Si", 0.5, 1.0, 0.2081], ["Si", 0.6667, 0.3333, 0.2081], ["Si", 0.8333, 0.6667, 0.2081], ["Si", 0.8333, 0.1667, 0.2081], ["C", 0.1667, 0.6667, 0.2212], ["C", 0.3333, 0.0, 0.2212], ["C", 0.1667, 0.1667, 0.2212], ["C", 0.3333, 0.5, 0.2212], ["C", 0.5, 0.8333, 0.2212], ["C", 0.5, 0.3333, 0.2212], ["C", 0.6667, 0.6667, 0.2212], ["C", 0.8333, 0.0, 0.2212], ["C", 0.6667, 0.1667, 0.2212], ["C", 0.8333, 0.5, 0.2212], ["C", 0.0, 0.8333, 0.2212], ["C", 0.0, 0.3333, 0.2212], ["H", 0.1667, 0.6667, 0.2433], ["H", 0.3333, 0.0, 0.2433], ["H", 0.1667, 0.1667, 0.2433], ["H", 0.3333, 0.5, 0.2433], ["H", 0.5, 0.8333, 0.2433], ["H", 0.5, 0.3333, 0.2433], ["H", 0.6667, 0.6667, 0.2433], ["H", 0.8333, 0.0, 0.2433], ["H", 0.6667, 0.1667, 0.2433], ["H", 0.8333, 0.5, 0.2433], ["H", 0.0, 0.8333, 0.2433], ["H", 0.0, 0.3333, 0.2433], ["O", 0.3422, 0.647, 0.9654], ["O", 0.8223, 0.7449, 0.8182], ["Si", 0.0048, 0.6652, 0.612], ["O", 0.5544, 0.0048, 0.9061], ["O", 0.5717, 0.5129, 0.6882], ["O", 0.155, 0.5393, 0.6813], ["O", 0.346, 0.2008, 0.9651], ["O", 0.8886, 0.0264, 0.8193], ["O", 0.8301, 0.8919, 0.7722], ["O", 0.1041, 0.4891, 0.8651], ["O", 0.2238, 0.6117, 0.9138], ["Nb", 0.0727, 0.3845, 0.7782], ["O", 0.9736, 0.4772, 0.7753], ["O", 0.138, 0.406, 0.7408], ["Si", 0.1562, 0.3918, 0.8486], ["O", 0.8888, 0.0428, 0.6422], ["O", 0.1459, 0.8117, 0.5994], ["O", 0.5937, 0.774, 0.9118], ["O", 0.861, 0.6666, 0.6011], ["Nb", 0.2243, 0.8285, 0.8402], ["O", 0.9879, 0.9728, 0.9667], ["O", 0.0495, 0.6439, 0.6425], ["Nb", 0.2269, 0.5611, 0.7155], ["O", 0.0971, 0.7084, 0.8133], ["O", 0.0938, 0.3713, 0.8176], ["O", 0.3525, 0.5176, 0.647], ["Nb", 0.0694, 0.1901, 0.6277], ["O", 0.9519, 0.5111, 0.9041], ["O", 0.1407, 0.7448, 0.875], ["Nb", 0.5066, 0.6573, 0.9419], ["O", 0.6428, 0.696, 0.8646], ["Nb", 0.5814, 0.0533, 0.8695], ["Si", 0.4497, 0.374, 0.779], ["Nb", 0.3829, 0.6153, 0.8118], ["O", 0.9304, 0.6915, 0.7675], ["O", 0.332, 0.4951, 0.844], ["O", 0.1256, 0.829, 0.964], ["Nb", 0.7427, 0.722, 0.8982], ["O", 0.9245, 0.809, 0.921], ["Si", 0.753, 0.0094, 0.6222], ["O", 0.6347, 0.5815, 0.928], ["Si", 0.1106, 0.594, 0.8897], ["O", 0.3841, 0.2067, 0.7895], ["O", 0.6328, 0.3497, 0.9658], ["Si", 0.9387, 0.0429, 0.7872], ["O", 0.451, 0.3729, 0.7453], ["O", 0.7565, 0.2664, 0.926], ["O", 0.0627, 0.3625, 0.6398], ["Nb", 0.7017, 0.0826, 0.9375], ["O", 0.9997, 0.5189, 0.5985], ["O", 0.2136, 0.9901, 0.8242], ["O", 0.8332, 0.157, 0.9678], ["O", 0.8833, 0.9173, 0.8735], ["Nb", 0.0104, 0.1144, 0.8955], ["Nb", 0.1848, 0.5676, 0.6378], ["O", 0.3094, 0.4114, 0.7016], ["O", 0.1693, 0.333, 0.9687], ["Nb", 0.1182, 0.7068, 0.7723], ["O", 0.5786, 0.7328, 0.8089], ["O", 0.1447, 0.098, 0.911], ["O", 0.829, 0.1513, 0.6009], ["O", 0.8273, 0.0403, 0.9172], ["O", 0.2499, 0.6215, 0.7839], ["O", 0.2082, 0.2124, 0.6533], ["Nb", 0.7641, 0.6887, 0.7792], ["O", 0.0507, 0.3026, 0.9161], ["O", 0.6633, 0.6565, 0.7447], ["O", 0.6514, 0.9551, 0.8503], ["Nb", 0.1526, 0.4468, 0.9403], ["O", 0.3912, 0.0516, 0.6564], ["O", 0.5056, 0.48, 0.599], ["O", 0.4736, 0.9915, 0.5995], ["O", 0.3488, 0.4437, 0.7883], ["Nb", 0.4382, 0.9442, 0.6381], ["O", 0.6447, 0.8096, 0.9667], ["O", 0.4054, 0.0032, 0.8565], ["O", 0.0273, 0.4837, 0.9646], ["Nb", 0.3797, 0.3916, 0.6657], ["O", 0.5375, 0.0097, 0.9643], ["Nb", 0.4845, 0.3583, 0.9435], ["O", 0.0267, 0.0334, 0.5997], ["O", 0.6837, 0.866, 0.6021], ["O", 0.7571, 0.5607, 0.8843], ["O", 0.8451, 0.6835, 0.968], ["O", 0.9376, 0.1835, 0.7745], ["Si", 0.2354, 0.0505, 0.7928], ["O", 0.2892, 0.6344, 0.6017], ["O", 0.6155, 0.4881, 0.789], ["O", 0.1734, 0.3209, 0.598], ["Si", 0.5055, 0.3366, 0.6114], ["O", 0.6382, 0.0081, 0.6439], ["O", 0.3488, 0.7583, 0.8314], ["Si", 0.9762, 0.8264, 0.9528], ["O", 0.1049, 0.078, 0.7842], ["O", 0.5058, 0.3479, 0.6442], ["Nb", 0.7507, 0.3907, 0.8967], ["O", 0.2284, 0.9161, 0.7742], ["O", 0.5503, 0.3163, 0.9112], ["Nb", 0.7619, 0.8518, 0.8394], ["O", 0.3604, 0.1935, 0.599], ["O", 0.5103, 0.5124, 0.9711], ["O", 0.3341, 0.7551, 0.652], ["O", 0.1006, 0.2389, 0.864], ["O", 0.3582, 0.457, 0.9297], ["O", 0.6474, 0.334, 0.5993], ["Nb", 0.5069, 0.5348, 0.7214], ["O", 0.1648, 0.6792, 0.7355], ["O", 0.4289, 0.666, 0.7215], ["O", 0.7139, 0.2641, 0.8674]]}, "definitions": "The barrier for holes is the channel's valence edge less the insulator's, and that for electrons is the insulator's conduction edge less the channel's. By our own rule, the glass's valence edge passes over one filled level for every 20 anions, which in oxides usually puts it 0.2 to 0.7 eV under the highest, and with nitrogen can put it further. Its conduction edge passes over up to as many empty levels that are spread over fewer than ten atoms.", "run_times": ["r²SCAN and HSE06 on the channel's crystal (8 atoms): 8 s on 16 vCPUs (Intel Xeon).", "melt, quench and vibrations of the glass with PET-MAD, 6 runs (104 atoms): 1,826 to 2,383 s each on 4 vCPUs (AMD EPYC, Intel Xeon).", "r²SCAN relaxation of the glass in the DFT code, 6 runs (104 atoms): 190 to 416 s each on 16 vCPUs (AMD EPYC).", "levels of the glass in the DFT code, once with HSE06 and twice with dielectric-dependent PBE0, 6 runs (104 atoms): 345 to 528 s each on 16 vCPUs (AMD EPYC).", "melt and quench of the insulator on the channel with PET-MAD, 10 runs (277 atoms): 745 to 1,932 s each on 16 vCPUs (AMD EPYC, Intel Xeon).", "r²SCAN relaxation of the stack in the DFT code, 10 runs (373 atoms): 228 to 494 s each on 16 vCPUs (AMD EPYC, Intel Xeon)."]}